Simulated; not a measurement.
{"formula": "MgZr4Rh", "space_group": "P4/mmm", "property": "Bader charges", "method": {"name": "r²SCAN, with Bader's analysis of the density", "program": "our DFT code", "known_error": "In our tests on over 100 crystals, our DFT code's and VASP's mean charges of an element differed by 0.01 e in the median, and by about 0.3 e at most, in perchlorates, where our DFT code's match a calculation with all the electrons."}, "notes": ["Sites are numbered by element in the order of the structure's list, and are given only where an element's atoms differ by 0.05 e or more.", "A Bader charge is not an oxidation state: in a salt it's usually smaller, and in an alloy it also counts how the atoms share the space.", "Our own script averages the atoms' charges, and gives any maximum of the density on a bond between two like atoms of a non-metal or metalloid to those atoms.", "Electrons between the atoms, as in an electride, count as an atom's unless the density has a maximum there."], "structure": {"cell": {"a": 3.294, "c": 11.772}, "sites": [["Mg", "1a", 0, 0, 0], ["Zr", "2g", 0, 0, 0.361], ["Zr", "2h", 0.5, 0.5, 0.1852], ["Rh", "1d", 0.5, 0.5, 0.5]], "relaxed_in": "r²SCAN", "starting_structure": "a calculated one from the Open Quantum Materials Database"}, "values": {"mean_charges_e": {"Mg": 0.95, "Zr": 0.2, "Rh": -1.75}, "charges_of_unlike_sites_e": {"Zr1": 0.93, "Zr2": -0.53}, "mean_basin_volumes_Å3": {"Mg": 11.4, "Zr": 23.2, "Rh": 23.4}}, "ground_state": {"method": "r²SCAN", "program": "our DFT code", "energy_above_hull_meV_per_atom": 12, "magnetic_order": "none"}, "run_times": {"this_property": ["Our DFT code, r²SCAN single point with Bader charges (6 atoms, 726 k-points): 27 s on 4 vCPUs (AMD EPYC)."]}}